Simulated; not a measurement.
{"formula": "Li3P11", "space_group": "Cm", "property": "band gap", "method": {"name": "HSE06, without phonons or spin–orbit coupling, but for the values that name the coupling", "program": "dft", "known_error": "In our tests on 150 semiconductors to which it gave 1 to 4 eV, HSE06 missed the measured gap by 0.3 eV on average, and was up to about 1 eV too narrow in ionic ones."}, "notes": ["HSE06's band edges were sought on its k-mesh, at points where the ground state's bands lie at or near their edges, and where its own levels pointed to a narrower gap. So a place that symmetry doesn't fix is usually taken from those bands, and is only rough.", "Coordinates of k are in the reciprocal axes of the conventional cell."], "structure": {"cell": {"a": 13.093, "b": 7.502, "c": 6.77, "beta": 119.1}, "sites": [["Li", "2a", 0, 0, 0], ["Li", "2a", 0.294, 0, 0.0249], ["Li", "2a", 0.5876, 0, 0.8131], ["P", "2a", 0.0853, 0, 0.7222], ["P", "2a", 0.4963, 0, 0.0639], ["P", "2a", 0.8104, 0, 0.0473], ["P", "4b", 0.0232, 0.245, 0.5309], ["P", "4b", 0.0839, 0.2707, 0.2735], ["P", "4b", 0.2674, 0.3493, 0.4995], ["P", "4b", 0.3363, 0.2762, 0.2709]], "relaxed_in": "r²SCAN", "starting_structure": "a calculated one from the Open Quantum Materials Database"}, "values": {"band_gap_eV": 1.8, "gap_type": "indirect", "valence_top_at": "Γ", "conduction_bottom_at": "near k = (0.53, 0, −0.36)", "least_direct_gap_eV": 2.19, "least_direct_gap_at": "near k = (0.31, 0, −0.23)", "band_gap_with_spin_orbit_eV": 1.8}, "ground_state": {"method": "r²SCAN", "program": "dft", "energy_above_hull_meV_per_atom": 0, "band_gap_eV": 1.32, "magnetic_order": "none"}, "notes_on_the_results": {"notes": ["Spin–orbit coupling doesn't change the gap in r²SCAN on this structure, and so is taken not to change HSE06's."]}, "run_times": {"this_property": ["HSE06 single point with band energies (14 atoms, 48 k-points, bands at 3 k-points): 34 s on 16 vCPUs (Intel Xeon).", "r²SCAN+SOC single point with band energies (14 atoms, 30 k-points, with a search for the band edges over many further k-points): 69 s on 16 vCPUs (Intel Xeon).", "Together these used 27 vCPU-minutes.", "Of these, the runs added for a study of the band edges with spin–orbit coupling (methods run: r²SCAN+SOC) used 18 vCPU-minutes.", "A calculation may also rest on runs that weren't added for it."]}}